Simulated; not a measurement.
{"formula": "Sc6RuSb2", "space_group": "P-62m", "property": "Mössbauer parameters", "of": {"nucleus": "99Ru"}, "method": {"name": "r²SCAN", "program": "dft", "known_error": "In our tests its isomer shifts missed 11 measured ones by 0.06 mm/s on average, of a range of 1.9."}, "notes": ["The parameters are for atoms at rest. Velocities are for the γ ray of 89.4 keV. The coupling is eQVzz, for the excited level's tabulated quadrupole moment Q of +231 mb (Stone, IAEA, INDC(NDS)-0833, 2021).", "The hyperfine field rests on the calculated magnetic order, leaves out its orbital and dipolar parts, which can be as large, and isn't given as a value. In our tests on two oxides, with parallel spins, it was 0.9 and 2.9 times the measured one.", "The isomer shift is against Ru metal, from the density at the nucleus by a straight line that is fitted to the measured shifts of 11 sites. Four of those are complex ions, which we calculated in salts of our own choice. We haven't compared this nucleus's calculated couplings with measured ones.", "Spin–orbit coupling is left out, which can move the gradients at and beside Sb. In our tests it moved some heavy elements' by next to nothing, and Bi's in Bi₂Se₃ by over half.", "The gradients are those of the magnetic state, whose order, uneven filling of the orbitals or slight distortion can give a site a gradient or an asymmetry that the structure's symmetry forbids."], "caution": "The crystal's structure or ground state is in some doubt; see the notes after the results.", "structure": {"cell": {"a": 7.653, "c": 3.955}, "sites": [["Sc", "3f", 0.3926, 0, 0], ["Sc", "3g", 0.7641, 0, 0.5], ["Ru", "1a", 0, 0, 0], ["Sb", "2d", "1/3", "2/3", 0.5]], "relaxed_in": "r²SCAN", "starting_structure": "a calculated one from the Open Quantum Materials Database"}, "values": {"sites": {"Ru": {"isomer_shift_mm_per_s": 0.32, "quadrupole_coupling_mm_per_s": 0.61, "Vzz_1e21_V_per_m2": 7.83, "asymmetry": 0.07, "Vzz_axis": "along c", "contact_hyperfine_field_T": null}}}, "ground_state": {"method": "r²SCAN", "program": "dft", "energy_above_hull_meV_per_atom": 12, "magnetic_order": "ferrimagnetic", "kind_of_order_is_decided_in_this_method": false}, "notes_on_the_results": {"notes": ["At Ru the calculation gives a contact hyperfine field of −1.9 T, counted as positive along the crystal's net spin moment.", "By Löwdin's projections, Ru's d orbitals hold 7.57 electrons, and dxy + dx²−y² − (dxz + dyz)/2 − dz² is −0.06, with z along the axis of Vzz. These counts move charge from anions to cations, so they compare only between sites with like neighbours, and to about 0.03 electron. A positive imbalance makes Vzz more positive, but uneven p orbitals, which aren't counted, often outweigh it.", "The remaining notes are on the crystal's structure and ground state.", "The magnetic order is undecided, since the lowest states are too close to rank with confidence. DFT often gives a metal weak moments that the real one lacks, so this one's may not be real."]}, "run_times": {"this_property": ["r²SCAN single point with electric field gradients, 2 runs (9 atoms, spin-polarised): 2.6 min (1,296 k-points) and 2.8 min (2,541 k-points) on 16 vCPUs (AMD EPYC).", "r²SCAN single point (9 atoms, 624 k-points, spin-polarised): 1.9 min on 16 vCPUs (AMD EPYC).", "Together these used 1.9 vCPU-hours."]}}